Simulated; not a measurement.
{"formula": "LiTlPaCl6", "space_group": "P-31c", "property": "Bader charges", "method": {"name": "r²SCAN+rVV10, with Bader's analysis of the density", "program": "our DFT code", "known_error": "In our tests on over 100 crystals, our DFT code's and VASP's mean charges of an element differed by 0.01 e in the median, and by about 0.3 e at most, in perchlorates, where our DFT code's match a calculation with all the electrons."}, "notes": ["A Bader charge is not an oxidation state: in a salt it's usually smaller, and in an alloy it also counts how the atoms share the space.", "Our own script averages the atoms' charges, and gives any maximum of the density on a bond between two like atoms of a non-metal or metalloid to those atoms.", "The values leave out spin–orbit coupling.", "The remaining notes are on the crystal's structure and ground state.", "Few compounds of Pa have been made, so a missing competing phase is likelier than usual.", "A partly filled 5f shell has several states in r²SCAN, and a calculation can end in one that is up to 0.1 eV per atom above the lowest, with another gap and another ranking of the magnetic orders.", "r²SCAN puts the filled 5f levels of protactinium too high and the empty ones too low, so the real gap may be much wider than r²SCAN's, as it was by 1.5 to 2 eV in our tests of three dioxides.", "With spin–orbit coupling a gap in r²SCAN+rVV10 is usually too narrow, so it needn't be nearer the real one than the gap without.", "r²SCAN+rVV10 can choose the wrong magnetic order, or give one to a crystal that really has none."], "caution": "The crystal's structure or ground state is in some doubt; see the notes after the results.", "values": {"mean_charges_e": {"Li": 0.92, "Tl": 0.8, "Pa": 2.5, "Cl": -0.7}, "mean_basin_volumes_Å3": {"Li": 3.7, "Tl": 32.5, "Pa": 19.7, "Cl": 34.3}}, "structure": {"cell": {"a": 6.762, "c": 13.63}, "sites": [["Li", "2c", "1/3", "2/3", 0.25], ["Tl", "2b", 0, 0, 0], ["Pa", "2d", "2/3", "1/3", 0.25], ["Cl", "12i", 0.0085, 0.3743, 0.1398]], "relaxed_in": "r²SCAN+rVV10", "starting_structure": "a calculated one from the Alexandria database"}, "ground_state": {"method": "r²SCAN+rVV10", "program": "our DFT code", "energy_above_hull_meV_per_atom": 23, "magnetic_order": "ferromagnetic", "kind_of_order_is_decided_in_this_method": false}, "notes_on_the_results": {"notes": ["The basins leave out 3% of the cell, where the density is under 0.001 electrons per bohr³.", "The remaining notes are on the crystal's structure and ground state.", "The ground state's moments on protactinium are the spins alone, without the orbital moments that spin–orbit coupling brings. The real moments on protactinium, and their order, may be quite different, or they may vanish.", "The magnetic order is undecided, since the lowest states are too close to rank with confidence."]}, "run_times": {"this_property": ["Our DFT code, r²SCAN+rVV10 single point with Bader charges (18 atoms, 75 k-points, spin-polarised): 16 s on 16 vCPUs (AMD EPYC)."]}}